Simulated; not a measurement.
{"step": "H2O* → OH* + H*", "covered_by": "O*, 12 in the cell, or 8.9 a nm²", "face": "Ru(10-15)", "about": "Part of a network of reactions for the thermal atomic layer deposition of Ru on itself. The slab was cut from the crystal at rev-vdW-DF2's lattice (a = 2.711, c = 4.276 Å), and is 7.2 Å thick, with its lowest 50% of atoms held. It has narrow (0001) terraces, between steps of both close-packed sorts. In rev-vdW-DF2's tests of this slab with Cl, CO and an adatom, a finer k-mesh than the energies' moved an energy of adsorption by up to 0.01 eV (0.6%), a wider cell (where the site was the same) by 0.01 eV (0.6%), and more held layers by 0.13 eV (7.0%), where the percentages are of those energies' mean size.", "method": "Plane-wave PAW DFT in our DFT code. rev-vdW-DF2 made the structures and vibrations, from starts that learned potentials proposed, and r²SCAN+rVV10, optB88-vdW and RPBE are single points on those structures. optB88-vdW is close kin to rev-vdW-DF2, so their agreement shows little. RPBE has no dispersion, so it binds large fragments too weakly, to the slab and to each other. A star marks what is adsorbed. Energies are electronic, with no zero-point energy unless they say so. PET-MAD ran with D3 dispersion. The slab is Ru80, with its lowest 40 atoms held, in a cell of 1.35 nm² by 22.5 Å, with a dipole correction. Its k-mesh is 2×2 shifted for structures and 3×3 for energies, which are extrapolated from a Gaussian smearing of 0.2 eV. Each energy had a search for lower electronic states. rev-vdW-DF2's also tested for a magnet, and the other methods have spin only where it found one. In a bond or a structure the slab's atoms are marked (s) and the layer's (l), and z is from the slab's highest atom under the layer alone. Atoms count as bonded within 1.22 times the sum of their covalent radii plus 0.1 Å, and hollows of different stacking aren't told apart. Wavenumbers are with the slab held still, so by the reduced mass the stretch of a bond to one of its atoms is too low, by up to about half where that atom is much the lighter. The layer is held still too, so the stretch of a heavy atom's bond to one of its light atoms can be several times too low. The layer's copies are spectators, and whatever the equation names is added to them. Every structure has that same count, which stay whole on the slab but are arranged anew, and its energy is taken against the layer alone, as its own search arranged it, which needn't be the lowest way. What is added can squeeze the spectators into the rest of a small cell, which can cost more than on a wide face at this coverage. Only a metal atom that is added, bare or in a complex, may bond to spectators, and not if one of its ligands is their like. Any other bond to one counts as another species, and so as another step. Whether such a layer would form, or last at a process's temperature, isn't tested here. Each reactant and product is at its lowest found, in a cell of its own with the whole layer.", "the_layer_alone_in_rev-vdW-DF2": {"copies_by_their_bonds": {"O to 3 Ru": 8, "O to 2 Ru": 4}}, "search": "The learned potential PET-MAD began 18 scans and 40 guesses with the bonds half made, tried tops in 64 further arrangements of the spectators, and refined the lowest. DFT tried 3 of its lowest paths, and a lower one may exist. Moves between sites, of the spectators too, are taken to be faster than the step.", "known_errors": ["Against 15 barriers of small molecules on Ru, Rh, Ir and NiAl, derived from measurements (three are those of functionals that match molecular beams, one of them RPBE), the mean absolute error was 0.41 eV (46% of the mean size) in rev-vdW-DF2, 0.50 (55%) in r²SCAN+rVV10, 0.35 (39%) in optB88-vdW and 0.16 (18%) in RPBE. On average rev-vdW-DF2 put the 7 from the gas 0.56 eV (77%) too low, the 5 splittings on the surface 0.29 eV (31%) too low and the 3 recombinations 0.28 eV (22%) too high. In rev-vdW-DF2, 29 differences between them of over 0.2 eV (0.87 on average) were 58% off, and 86% had the right sign. So rev-vdW-DF2 missed our pass mark (0.2 eV and 25%, with differences under 50% off and 85% right in sign). RPBE met it. Trends between faces are barely tested. No measured case had a halogen, a precursor or a large ligand, or was on Mo or a silicide.", "That check is of clean faces. Among spectators only two values were checked, water's binding among O on Ru and CO's barrier to burning among O on Rh (with 0.44 of a layer, against the measured 0.5), and the mean absolute error was 0.18 eV (20% of the mean size) in rev-vdW-DF2, 0.33 (37%) in r²SCAN+rVV10, 0.18 (21%) in optB88-vdW and 0.27 (30%) in RPBE. These are too few for a pass.", "A lower arrangement may exist. A fragment that is no step's reactant has seldom had such a start.", "Of 161 random states and tops on covered faces, a search twice as long from another seed found one lower by over 0.1 eV for 29 (18%), by 1.12 eV at most, and only a higher one for 25. It found one for 1 of the 2 that had none.", "In 14 random cases with no spin in the narrower cells, VASP's r²SCAN+rVV10 gave the saddles' heights over their two ends within 0.008 eV of this program's on average (1.0% of their mean size), and 0.04 eV at worst."], "outcome": "The top is a saddle that was converged on DFT's forces, with a negative curvature along its mode. DFT relaxations from its two sides gave the structures before and after it. Those could stop at 0.05 eV/Å, so either may be a shelf and no true minimum.", "top_above_the_reactants_eV": {"covered": {"rev-vdW-DF2": 1.47, "r²SCAN+rVV10": 1.49, "optB88-vdW": 1.55, "RPBE": 1.6, "range": "0.13 eV, 9% of their mean size (0.08 eV without RPBE)"}, "clean": {"rev-vdW-DF2": 0.5, "r²SCAN+rVV10": 0.54, "optB88-vdW": 0.55, "RPBE": 0.69}}, "top_above_the_free_molecule_eV": {"covered": {"rev-vdW-DF2": 0.5, "r²SCAN+rVV10": 0.41, "optB88-vdW": 0.51, "RPBE": 1.16, "range": "0.75 eV, 116% of their mean size (0.10 eV without RPBE)", "signs": "agree"}, "clean": {"rev-vdW-DF2": -0.34, "r²SCAN+rVV10": -0.46, "optB88-vdW": -0.28, "RPBE": 0.29}}, "top_above_the_products_eV": {"covered": {"rev-vdW-DF2": 0.98, "r²SCAN+rVV10": 1.08, "optB88-vdW": 0.96, "RPBE": 0.99, "range": "0.12 eV, 12% of their mean size (0.12 eV without RPBE)"}, "clean": {"rev-vdW-DF2": 1.33, "r²SCAN+rVV10": 1.45, "optB88-vdW": 1.39, "RPBE": 1.46}}, "reaction_energy_eV": {"covered": {"rev-vdW-DF2": 0.49, "r²SCAN+rVV10": 0.4, "optB88-vdW": 0.58, "RPBE": 0.61, "range": "0.21 eV, 40% of their mean size (0.18 eV without RPBE)", "signs": "agree"}, "clean": {"rev-vdW-DF2": -0.83, "r²SCAN+rVV10": -0.91, "optB88-vdW": -0.84, "RPBE": -0.77}}, "rise_of_the_top_from_the_clean_face_eV": {"rev-vdW-DF2": 0.83, "r²SCAN+rVV10": 0.86, "optB88-vdW": 0.79, "RPBE": 0.87, "range": "0.08 eV, 10% of their mean size (0.07 eV without RPBE)", "signs": "agree"}, "rates": {"about": "By transition-state theory, at kT/h over the highest in free energy of the top and the two sides, with no tunnelling, diffusion or count of equivalent paths. Where two fragments meet, a constant is per site, and is to be multiplied by both coverages. The adsorbate's atoms vibrate harmonically on a rigid slab, with imaginary modes and those under 50 cm⁻¹ raised to that, which understates the entropy of what is loosely bound. They leave out the layer's own vibrations and the entropy of its arrangements.", "°C": [200, 300, 400], "forward": {"rev-vdW-DF2_zero_point_change_to_the_top_eV": -0.23, "rev-vdW-DF2_prefactor_over_the_top_at_300_°C_per_s": "1.3e+13", "log10_rate_constant_per_s": {"rev-vdW-DF2": [-0.2, 2.2, 3.9], "r²SCAN+rVV10": [-0.4, 2.0, 3.8], "optB88-vdW": [-1.0, 1.5, 3.3], "RPBE": [-1.6, 1.1, 2.9], "range": [1.4, 1.1, 1.0], "range_without_RPBE": [0.8, 0.7, 0.6]}}, "backward": {"rev-vdW-DF2_zero_point_change_to_the_top_eV": -0.1, "rev-vdW-DF2_prefactor_over_the_top_at_300_°C_per_s": "1.4e+13", "log10_rate_constant_per_s": {"rev-vdW-DF2": [3.7, 5.4, 6.7], "r²SCAN+rVV10": [2.6, 4.5, 5.9], "optB88-vdW": [3.9, 5.6, 6.8], "RPBE": [3.6, 5.3, 6.6], "range": [1.3, 1.1, 0.9], "range_without_RPBE": [1.3, 1.1, 0.9]}}, "from_the_gas": {"about": "Of an ideal gas that is trapped at every collision, and then either leaves or takes this step, on 15 sites a nm². It assumes a free way to where the path begins, which may be a ready hole in the layer, so the real chance may be orders of magnitude lower.", "collisions_per_site_and_s_at_10_Pa": [19000.0, 17000.0, 16000.0], "log10_chance_per_collision_if_the_way_in_is_free": {"rev-vdW-DF2": [-7.1, -6.3, -5.7], "r²SCAN+rVV10": [-6.1, -5.5, -5.1], "optB88-vdW": [-7.2, -6.4, -5.9], "RPBE": [-14.1, -12.1, -10.7], "range": [8.0, 6.6, 5.6], "range_without_RPBE": [1.1, 0.9, 0.8]}}}, "in_rev-vdW-DF2": {"apart": {"H2O*": "O to 1 Ru", "H*": "H to 3 Ru", "OH*": "O to 2 Ru"}, "along_the_path": {"before": {"eV_against_the_top_on_the_structures_mesh": -1.37, "parting_O1–H3_Å": 0.99, "bonded": "O to 1 Ru"}, "top": {"eV_against_the_top_on_the_structures_mesh": 0.0, "parting_O1–H3_Å": 1.53, "bonded": "O to 1 Ru; H to 1 Ru"}, "after": {"eV_against_the_top_on_the_structures_mesh": -0.37, "parting_O1–H3_Å": 2.89, "bonded": "O to 1 Ru; H to 2 Ru"}}, "at_the_top": {"bonds_to_the_slab_Å": {"O1–Ru(s)": [2.06], "H3–Ru(s)": [1.83]}, "own_bonds_Å": {"O1–H2": 0.98}, "bader_charge_e": -0.31, "bader_charges_e": {"O1": -0.98, "H2": 0.57, "H3": 0.11}, "work_function_eV": {"the_layer_alone": 6.38, "with_it": 6.34}, "wavenumbers_cm-1": "935i 163 217 380 466 675 805 896 3495", "to_the_nearest_spectators_Å": ["H2–O(l) 2.27", "H3–O(l) 2.66", "O1–O(l) 2.95"], "structure_Å": "O1 0.00 0.00 0.88; H2 0.57 0.74 1.19; H3 0.85 -0.82 -0.10; Ru(s) -0.64 0.15 -1.06; Ru(s) 1.68 -0.97 -1.72; O(l) 2.55 1.84 1.33; O(l) 3.10 -0.83 1.35; O(l) -1.33 -2.63 0.66"}}, "run_times": ["a search for a fragment's layers with the learned potential PET-MAD (112 atoms): 3,385 s on 16 vCPUs (AMD EPYC).", "anneals by molecular dynamics, and relaxations with a learned potential, and not DFT (92 atoms): 122 s on one shared H100.", "relaxations with a learned potential, and not DFT (92 atoms): 2 s on one shared H100.", "rev-vdW-DF2 relaxation of a slab in our DFT code, 5 runs (92 atoms): 61 to 215 s each on 16 vCPUs (AMD EPYC, Intel Xeon).", "rev-vdW-DF2 single point on a slab in our DFT code, with a search for lower electronic states, 3 runs (92 to 95 atoms): 49 to 841 s each on 16 vCPUs (AMD EPYC, Intel Xeon).", "a search for a fragment's poses with the learned potential PET-MAD (83 atoms): 184 s on 16 vCPUs (AMD EPYC).", "a search for a step's saddles with the learned potential PET-MAD, 2 runs (83 to 95 atoms): 1,003 to 1,783 s each on 16 vCPUs (AMD EPYC).", "a search for a fragment's poses among spectators with the learned potential PET-MAD (95 atoms): 299 s on 16 vCPUs (AMD EPYC).", "rev-vdW-DF2 search for a saddle and its ends in our DFT code, with the learned potential PET-MAD choosing the steps (95 atoms): 1,571 s on 16 vCPUs (AMD EPYC).", "r²SCAN+rVV10 single point on a slab in our DFT code, with a search for lower electronic states, 2 runs (92 to 95 atoms): 225 to 301 s each on 16 vCPUs (AMD EPYC).", "optB88-vdW single point on a slab in our DFT code, with a search for lower electronic states, 2 runs (92 to 95 atoms): 99 to 114 s each on 16 vCPUs (AMD EPYC).", "RPBE single point on a slab in our DFT code, with a search for lower electronic states, 2 runs (92 to 95 atoms): 64 to 83 s each on 16 vCPUs (AMD EPYC).", "rev-vdW-DF2 force constants of an adsorbate by finite differences in our DFT code (95 atoms): 366 s on 16 vCPUs (AMD EPYC)."]}